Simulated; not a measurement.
{"formula": "Sc2IrZn16", "space_group": "R3m", "property": "plasma frequency and Fermi velocity", "method": {"name": "r²SCAN", "program": "The DFT code and BoltzTraP2 26.3.1", "known_error": "In our tests on 28 metals, its plasma frequencies missed the measured ones by 13% in the median and were mostly too high, most of all in the magnets Fe and FeSn, at 1.7 and 2.6 times the measured."}, "notes": ["BoltzTraP2 interpolated the bands from 1794 irreducible k-points. The sums over the Fermi surface are at 300 K, without spin–orbit coupling. The plasma frequency is Drude's, unscreened. All electrons are taken to have one mean free path λ, which isn't calculated. Correlations that make electrons heavier are left out."], "structure": {"cell": {"a": 8.739, "c": 12.823}, "sites": [["Sc", "3a", 0, 0, 0], ["Sc", "3a", 0, 0, 0.344], ["Ir", "3a", 0, 0, 0.5617], ["Zn", "3a", 0, 0, 0.766], ["Zn", "9b", 0.1651, 0.8349, 0.1444], ["Zn", "9b", 0.1662, 0.8338, 0.4963], ["Zn", "9b", 0.1754, 0.8246, 0.8474], ["Zn", "18c", 0.041, 0.3734, 0.3281]], "relaxed_in": "r²SCAN", "starting_structure": "a calculated one from the Alexandria database"}, "values": {"plasma_frequency_eV": 3.22, "rms_fermi_velocity_1e5_m_per_s": 3.9, "resistivity_times_mean_free_path_1e-16_ohm_m2": 20.5, "lowest_plasma_frequency_eV": 3.01, "highest_plasma_frequency_eV": 3.61, "resistivity_times_mean_free_path_along_best_axis_1e-16_ohm_m2": 17.4, "resistivity_times_mean_free_path_along_worst_axis_1e-16_ohm_m2": 22.5}, "ground_state": {"method": "r²SCAN", "program": "dft", "energy_above_hull_meV_per_atom": 42, "magnetic_order": "none"}, "notes_on_the_results": {"notes": ["The plasma frequency is 3.01 eV in the ab plane and 3.61 along c, with a root mean square of 3.22. On their own k-mesh, these sums have 0.39 states per eV and atom at the Fermi level.", "The resistivity times λ is 22.5 × 10⁻¹⁶ Ω m² in the ab plane and 17.4 along c, with a harmonic mean of 20.5."]}, "run_times": {"this_property": ["r²SCAN single point with band energies, 9 runs (19 atoms, 175 k-points): from 19 s (bands at 44 k-points) to 14 min (bands at 1,794 k-points) on 16 vCPUs, summing to 23 min.", "BoltzTraP2, band interpolation and Boltzmann transport, 5 runs (19 atoms, 5 bands): from 3 s (98 irreducible k-points) to 18 s (1,794 irreducible k-points) on 4 vCPUs (AMD EPYC), summing to 34 s.", "Together these used 6.1 vCPU-hours."]}}